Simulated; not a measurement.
{"formula": "CuS", "space_group": "P6_3/mmc", "property": "the optical frequencies, with the atoms that move in each", "method": {"name": "lattice dynamics at Γ, starting from the crystal as relaxed in r²SCANh", "program": "our DFT code", "run_in": "r²SCANh", "as_run": ["Our DFT code calculated the vibrations at Γ from displacements in r²SCANh, for the relaxed crystal. No second code here has checked a metal's vibrations in a hybrid."], "in_general": "The harmonic frequencies at the zone centre of the primitive cell are calculated in the ground state's own method and magnetic order, for a metal or an insulator. They leave out the longitudinal shift, anharmonicity and the rest of the zone, so they can't show that a crystal is stable. Against 15 or more crystals' measurements, r²SCAN's and HSE06's highest frequency was typically 2 or 3% off, more if soft. Our DFT code gives the force constants, or VASP the forces on displaced atoms, from which our own scripts take them. The scripts impose the crystal's symmetry and the acoustic sum rule, and find the modes."}, "notes": ["Our DFT code calculated the vibrations at Γ from displacements in r²SCANh, for the relaxed crystal. No second code here has checked a metal's vibrations in a hybrid."], "caution": "Some of these results are doubtful; see the notes after them.", "values": {"lowest_optical_vibration_at_Γ_in_cm⁻¹": 12, "highest_vibration_at_Γ_without_the_longitudinal_shift_in_cm⁻¹": 485}, "structure": {"cell": {"a": 3.776, "c": 16.334}, "sites": [["Cu", "2c", "1/3", "2/3", 0.25], ["Cu", "4f", "1/3", "2/3", 0.6066], ["S", "2d", "1/3", "2/3", 0.75], ["S", "4e", 0, 0, 0.0636]], "relaxed_in": "r²SCANh", "starting_structure": "a measured one from the Crystallography Open Database"}, "notes_on_the_results": {"notes": ["Optical vibrations at Γ in cm⁻¹, each with the element that has the largest share of its kinetic energy: 12 (×2, 68% Cu), 19 (×2, 69% Cu), 29 (×2, 68% Cu), 44 (100% Cu), 46 (93% Cu), 66 (×2, 79% Cu), 68 (×2, 79% Cu), 108 (88% Cu), 112 (77% Cu), 145 (100% Cu), 197 (63% S), 212 (77% S), 238 (×2, 68% S), 239 (×2, 68% S), 264 (×2, 79% S), 265 (×2, 79% S), 268 (88% S), 279 (96% S), 354 (×2, 67% S), 356 (×2, 67% S), 484 (100% S), 485 (100% S).", "The lowest frequency is too near zero to tell whether the crystal would distort, since for such a vibration a real one under 20 cm⁻¹ can't be told from an imaginary one.", "Each element's frequency in cm⁻¹, if one of its atoms moved in every primitive cell, all in step, with the other atoms held, as a root mean square over sites and directions: Cu 147 and S 278. That leaves out the forces between an atom and its own copies, the nearest 3.8 Å away, so an atom that moved alone could be far faster. The root mean square of all the frequencies at Γ, with the three acoustic ones as zero, is 223 cm⁻¹."], "on_the_method": {"caveats": ["The lowest frequency is too near zero to tell whether the crystal would distort, since for such a vibration a real one under 20 cm⁻¹ can't be told from an imaginary one."]}}, "run_times": {"this_calculation": ["Our DFT code, r²SCANh finite-difference Γ-point phonons with their ground state (12 atoms, 507 k-points): 33 min on 32 vCPUs (AMD EPYC).", "Our DFT code, r²SCAN single point with band energies (12 atoms, 363 k-points, bands at 114 k-points): 11 s on 16 vCPUs (Intel Xeon).", "Together these used 17 vCPU-hours."]}}